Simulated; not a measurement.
{"step": "CH3C(CH2)CH3* → CH3C(CH2)CH2* + H*", "face": "Cu(111)", "about": "Part of a network of reactions for the thermal atomic layer deposition of Cu on itself. The slab was cut from the crystal at rev-vdW-DF2's lattice (a = 3.608 Å), and is 6.2 Å thick, with its lowest 50% of atoms held. In rev-vdW-DF2's tests of this slab with Cl, CO and an adatom, a finer k-mesh than the energies' moved an energy of adsorption by up to 0.02 eV (1.4%), a wider cell (where the site was the same) by 0.03 eV (2.2%), and more held layers by 0.04 eV (3.0%), where the percentages are of those energies' mean size.", "method": "Plane-wave PAW DFT in our DFT code. rev-vdW-DF2 made the structures and vibrations, from starts that learned potentials proposed, and r²SCAN+rVV10, optB88-vdW and RPBE are single points on those structures. optB88-vdW is close kin to rev-vdW-DF2, so their agreement shows little, and RPBE has no dispersion, so it binds large fragments too weakly. A star marks what is adsorbed. Each fragment is alone in its cell on a clean face, where a film that grows is crowded and rough. Energies are electronic, with no zero-point energy unless they say so. The slab is Cu64, with its lowest 32 atoms held, in a cell of 0.90 nm² by 22.5 Å, with a dipole correction. Its k-mesh is 2×2 shifted for structures and 4×4 shifted for energies, which are extrapolated from a Gaussian smearing of 0.2 eV. Each energy had a search for lower electronic states. rev-vdW-DF2's also tested for a magnet, and the other methods have spin only where it found one. Wavenumbers are with the slab held still, so by the reduced mass the stretch of a bond to one of its atoms is too low, by up to about half where that atom is much the lighter. Reactants and products are each at their lowest found, and apart, from runs that aren't among those timed here. Free molecules and solids were relaxed in rev-vdW-DF2 too, in cells and meshes of their own, and each method has one cutoff for them and the slab. Atoms count as bonded within 1.22 times the sum of their covalent radii plus 0.1 Å, and hollows of different stacking aren't told apart.", "search": "The learned potential PET-MAD began 18 scans and 40 guesses with the bonds half made, and refined the lowest, which it also tried at 24 other places. Another learned potential climbed from 32 copies of the lowest tops. DFT tried 4 of the lowest paths, and a lower one may exist. Moves between sites and conformers are taken to be faster than the step. One calculator jumped between all these structures, which is the likely cause of any warning on its trajectory's energy.", "known_errors": ["Against 15 barriers of small molecules on Ru, Rh, Ir and NiAl, derived from measurements (three are those of functionals that match molecular beams, one of them RPBE), the mean absolute error was 0.41 eV (46% of the mean size) in rev-vdW-DF2, 0.50 (55%) in r²SCAN+rVV10, 0.35 (39%) in optB88-vdW and 0.16 (18%) in RPBE. On average rev-vdW-DF2 put the 7 from the gas 0.56 eV (77%) too low, the 5 splittings on the surface 0.29 eV (31%) too low and the 3 recombinations 0.28 eV (22%) too high. In rev-vdW-DF2, 29 differences between them of over 0.2 eV (0.87 on average) were 58% off, and 86% had the right sign. So rev-vdW-DF2 missed our pass mark (0.2 eV and 25%, with differences under 50% off and 85% right in sign). RPBE met it. Trends between faces are barely tested. No measured case had a halogen, a precursor or a large ligand, or was on Mo or a silicide.", "A random 162 steps were searched again on PET-MAD alone, about three times as hard and from another seed. In rev-vdW-DF2 its top was over 0.1 eV lower (about 14% of a typical barrier) in 24, and that much higher in 11. Only 10 of the lower ones were converged saddles that lead to the products, and those were at most 0.5 eV lower.", "As a test of the program alone, VASP made r²SCAN+rVV10 single points on the same structures for 1099 steps of smaller fragments without spin. Its barriers differed from our DFT code's by a mean 0.004 eV (0.6% of their mean size), and by at most 0.03."], "outcome": "The top is a saddle that was converged on DFT's forces, with a negative curvature along its mode. DFT relaxations from its two sides gave the structures before and after it. Those could stop at 0.05 eV/Å, so either may be a shelf and no true minimum.", "top_above_the_reactants_eV": {"rev-vdW-DF2": 1.12, "r²SCAN+rVV10": 1.08, "optB88-vdW": 1.19, "RPBE": 1.34, "range": "0.26 eV, 22% of their mean size (0.11 eV without RPBE)"}, "top_above_the_free_molecule_eV": {"rev-vdW-DF2": 0.61, "r²SCAN+rVV10": 0.36, "optB88-vdW": 0.59, "RPBE": 1.69, "range": "1.33 eV, 164% of their mean size (0.25 eV without RPBE)", "signs": "agree"}, "reaction_energy_eV": {"rev-vdW-DF2": 0.46, "r²SCAN+rVV10": 0.24, "optB88-vdW": 0.54, "RPBE": 0.78, "range": "0.54 eV, 107% of their mean size (0.30 eV without RPBE)", "signs": "agree"}, "rates": {"about": "By transition-state theory, at kT/h over the highest in free energy of the top and the two sides, with no tunnelling, diffusion or count of equivalent paths. Where two fragments meet, a constant is per site, and is to be multiplied by both coverages. The adsorbate's atoms vibrate harmonically on a rigid slab, with imaginary modes and those under 50 cm⁻¹ raised to that, which understates the entropy of what is loosely bound.", "°C": [200, 300, 400], "forward": {"rev-vdW-DF2_zero_point_change_to_the_top_eV": -0.21, "rev-vdW-DF2_prefactor_over_the_top_at_300_°C_per_s": "1.3e+12", "log10_rate_constant_per_s": {"rev-vdW-DF2": [2.3, 4.1, 5.3], "r²SCAN+rVV10": [2.8, 4.5, 5.7], "optB88-vdW": [1.6, 3.5, 4.8], "RPBE": [0.0, 2.2, 3.7], "range": [2.8, 2.3, 2.0], "range_without_RPBE": [1.2, 1.0, 0.9]}}, "backward": {"rev-vdW-DF2_zero_point_change_to_the_top_eV": -0.07, "rev-vdW-DF2_prefactor_over_the_top_at_300_°C_per_s": "1.8e+13", "log10_rate_constant_per_s": {"rev-vdW-DF2": [6.8, 8.0, 8.8], "r²SCAN+rVV10": [5.0, 6.5, 7.6], "optB88-vdW": [7.0, 8.1, 9.0], "RPBE": [7.9, 8.9, 9.6], "range": [2.9, 2.4, 2.0], "range_without_RPBE": [2.0, 1.6, 1.4]}}, "from_the_gas": {"about": "Of an ideal gas that is trapped at every collision, and then either leaves or takes this step, on 15 sites a nm².", "collisions_per_site_and_s_at_10_Pa": [11000.0, 9800.0, 9000.0], "log10_chance_per_collision": {"rev-vdW-DF2": [-8.6, -7.6, -6.9], "r²SCAN+rVV10": [-5.9, -5.4, -5.0], "optB88-vdW": [-8.4, -7.5, -6.8], "RPBE": [-20.1, -17.1, -15.0], "range": [14.2, 11.7, 10.0], "range_without_RPBE": [2.7, 2.2, 1.9]}}}, "in_rev-vdW-DF2": {"apart": {"CH3C(CH2)CH3*": "no bond to the slab", "CH3C(CH2)CH2*": "C to 1 Cu (×2)", "H*": "H to 3 Cu"}, "along_the_path": {"before": {"eV_against_the_top_on_the_structures_mesh": -1.1, "parting_C5–H6_Å": 1.1, "bonded": "no bond to the slab"}, "top": {"eV_against_the_top_on_the_structures_mesh": 0.0, "parting_C5–H6_Å": 1.78, "bonded": "C to 1 Cu; H to 3 Cu"}, "after": {"eV_against_the_top_on_the_structures_mesh": -0.62, "parting_C5–H6_Å": 3.85, "bonded": "C to 1 Cu (×2); H to 3 Cu"}}, "at_the_top": {"bonds_to_the_slab_Å": {"C1–Cu(s)": [2.16], "H6–Cu(s)": [1.81, 1.84, 1.85]}, "own_bonds_Å": {"C1–C4": 1.42, "C4–C5": 1.4, "C4–C9": 1.5}, "bader_charge_e": -0.25, "bader_charges_e": {"C1": -0.16, "C4": 0.0, "C5": -0.09, "C9": 0.01}, "work_function_eV": {"clean": 5.02, "with_it": 4.33}, "d_band_centre_of_the_bonded_atoms_when_clean_eV": -2.44, "largest_move_of_a_slab_atom_Å": 0.18, "wavenumbers_cm-1": "764i 43 60 78 128 161 198 281 399 409 498 562 676 735 825 832 856 956 973 989 1013 1036 1308 1335 1352 1413 1420 1447 1468 2906 2960 2996 2998 3029 3073 3122", "structure_Å": "C1 0.00 0.00 2.31; H2 -0.53 0.95 2.42; H3 -0.61 -0.87 2.56; C4 1.36 -0.03 2.72; C5 2.14 1.13 2.76; H6 2.76 1.35 1.10; H7 1.66 2.11 2.73; H8 3.15 1.10 3.19; C9 1.98 -1.35 3.11; H10 3.06 -1.37 2.93; H11 1.81 -1.52 4.19; H12 1.52 -2.19 2.57; Cu(s) 0.19 -0.12 0.17; Cu(s) 2.83 -0.08 -0.01; Cu(s) 1.54 2.16 -0.01; Cu(s) 4.06 2.12 0.04"}}, "notes": ["In RPBE the reactant lies above the free molecule at this structure, so that method's rates here mean little.", "No barrier was sought between the gas and its adsorbed state."], "run_times": ["a search for a fragment's poses with the learned potential PET-MAD (76 atoms): 568 s on 16 vCPUs (Intel Xeon).", "a search for a step's saddles with the learned potential PET-MAD (76 atoms): 1,078 s on 16 vCPUs (Intel Xeon).", "rev-vdW-DF2 search for a saddle and its ends in our DFT code, with the learned potential PET-MAD choosing the steps, 2 runs (76 atoms): 566 to 1,820 s each on 16 vCPUs (AMD EPYC, Intel Xeon).", "rev-vdW-DF2 relaxation of a slab in our DFT code (64 atoms): 33 s on 16 vCPUs (AMD EPYC).", "rev-vdW-DF2 single point on a slab in our DFT code, with a search for lower electronic states, 3 runs (64 to 76 atoms): 61 to 451 s each on 16 vCPUs (AMD EPYC, Intel Xeon).", "r²SCAN+rVV10 single point on a slab in our DFT code, with a search for lower electronic states, 2 runs (64 to 76 atoms): 156 to 594 s each on 16 vCPUs (AMD EPYC, Intel Xeon).", "optB88-vdW single point on a slab in our DFT code, with a search for lower electronic states, 2 runs (64 to 76 atoms): 51 to 118 s each on 16 vCPUs (AMD EPYC).", "RPBE single point on a slab in our DFT code, with a search for lower electronic states, 2 runs (64 to 76 atoms): 40 to 42 s each on 16 vCPUs (AMD EPYC).", "searches for saddles and their ends with a learned potential, and not DFT (76 atoms): 19 s on one shared H100.", "rev-vdW-DF2 force constants of an adsorbate by finite differences in our DFT code, 2 runs (76 atoms): 760 to 801 s each on 16 vCPUs (Intel Xeon)."]}